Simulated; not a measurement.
{"formula": "Zn2SiO4", "space_group": "R-3", "property": "surface energy and band edges", "of": {"face": "(2 1 -3 1)", "termination": "Zn, with Zn at 0.31 Å and 3 O at 0.74 Å beneath it as cut"}, "method": {"name": "r²SCAN on a slab, with HSE06 for the band edges that are marked so", "program": "dft", "known_error": "In our tests on ten faces, ionisation energies were on average 0.4 eV off in HSE06 and 0.8 in r²SCAN, and up to 1.1 and 1.7 too low (MgO), and seven faces' affinities 0.3 and 0.4 eV off on average, and up to 0.9 and 1.2; the surface energy is untested."}, "notes": ["The band edges are the crystal's own, and leave out the face's states in the gap.", "The cut isn't flat, but goes round some atoms.", "The cut breaks 12.6 Zn–O (1.94 to 1.98 Å) bonds per nm², for the two new faces together.", "The slab is bare and stoichiometric. A learned potential (PET-OMat) chose its cut and starting positions, from which r²SCAN relaxed it, with its middle held. A reconstruction may have been missed.", "The remaining notes are on the crystal's structure and ground state.", "The gap in r²SCAN is typically 20 to 30% too narrow, by our tests."], "caution": "Some of these results are doubtful; see the notes after them.", "values": {"surface_energy_J_per_m2": 1.12, "ionisation_energy_eV": 7.58, "electron_affinity_eV": 4.09, "ionisation_energy_hse06_eV": 8.47, "electron_affinity_hse06_eV": 3.63, "gap_at_face_eV": 2.49, "filled_surface_states_above_valence_top_eV": 1.0, "tensile_surface_stress_averaged_over_directions_N_per_m": 0.1, "outer_atoms_move_out_from_slab_middle_A": {"Zn": -1.51}}, "structure": {"cell": {"a": 13.942, "c": 9.289}, "sites": [["Zn", "18f", 0.0171, 0.2094, 0.0844], ["Zn", "18f", 0.0222, 0.2145, 0.4183], ["Si", "18f", 0.0155, 0.2114, 0.7504], ["O", "18f", 0.0036, 0.3219, 0.7488], ["O", "18f", 0.077, 0.2057, 0.8965], ["O", "18f", 0.082, 0.2079, 0.6068], ["O", "18f", 0.105, 0.2156, 0.25]], "relaxed_in": "r²SCAN", "starting_structure": "a measured one from the Crystallography Open Database", "slab": {"atoms": 210, "thickness_A": 20.5, "surface_cell": {"a": 8.62, "b": 14.77, "gamma": 87.3}}}, "ground_state": {"method": "r²SCAN", "program": "dft", "energy_above_hull_meV_per_atom": 0, "magnetic_order": "none"}, "notes_on_the_results": {"notes": ["Relaxing moves Zn atoms by up to 2.9 Å, so the values are of a face that has rearranged, and may no longer end as it was cut.", "Another cut of this face gives 1.09 J/m²."]}, "run_times": {"this_property": ["The learned potential PET-OMat, first guess at the structure, which DFT may not use (42 atoms): 12 s on 4 vCPUs (AMD EPYC).", "The learned potential PET-OMat, screening and relaxations of candidate slabs, 4 runs: from 3.2 min (at most 128 atoms, 1 face) to 17 min (at most 200 atoms, 6 faces) on 16 vCPUs (AMD EPYC), summing to 35 min.", "r²SCAN relaxation in a fixed cell, 8 runs (4 k-points, cell with vacuum): from 34 s (84 atoms, 5 steps) to 3.2 min (210 atoms, 6 steps) on 16 vCPUs (AMD EPYC), summing to 12 min.", "r²SCAN single point, 18 runs: from 13 s (42 atoms, 36 k-points) to 12 min (126 atoms, 49 k-points, cell with vacuum) on 16 vCPUs (AMD EPYC), summing to 27 min.", "r²SCAN single point with band energies, 4 runs (cell with vacuum): from 96 s (126 atoms, 9 k-points, bands at 17 k-points) to 5.3 min (210 atoms, 6 k-points, bands at 17 k-points) on 16 vCPUs (AMD EPYC), summing to 15 min.", "r²SCAN single point with band energies (42 atoms, 3×3×3 k-mesh, bands at 1 k-point): 16 s on 4 vCPUs (AMD EPYC).", "HSE06 single point (42 atoms, 3×3×3 k-mesh): 37 s on 16 vCPUs (AMD EPYC).", "HSE06 single point, 2 runs (126 atoms, 2 k-points, cell with vacuum): 37 to 45 min each on 32 vCPUs (Intel Xeon).", "HSE06 single point, 2 runs (84 atoms, 4 k-points, cell with vacuum): 46 to 61 min each on 16 vCPUs (AMD EPYC).", "Together these used 97 vCPU-hours.", "These runs were for 4 cuts of its faces together."]}}